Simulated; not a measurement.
{"formula": "BaSr2SnO", "space_group": "P4/mmm", "property": "surface energy and work function", "of": {"face": "(1 0 0)", "terminations": ["BaSrO, with SrSn at 2.60 Å beneath it as cut", "SrSn, with BaSrO at 2.60 Å beneath it as cut"]}, "method": {"name": "r²SCAN+rVV10 on a slab", "program": "dft", "known_error": "In our r²SCAN tests, work functions were 0.2 eV too low on average and up to 0.7 (37 faces of 16 crystals), and five elements' mean surface energies within 21% of measurement; compounds' are untested."}, "notes": ["The surface stress is rough: in our test on one face of a metal, it went from 0.8 to 1.9 N/m with the mesh and the thickness.", "The cut breaks 7.2 Ba–Sn (3.67 Å), 7.2 Sr–Sn (3.72 Å) and 3.6 Sr–O (2.60 Å) bonds per nm², for the two new faces together.", "The slab's two sides differ, so its energy and stress are their means, and any pair of numbers is in the order of the terminations.", "The slab is bare and stoichiometric. A learned potential (PET-OMat) chose its cut and starting positions, from which r²SCAN+rVV10 relaxed it, with its middle held. A reconstruction may have been missed, and no other thickness was tried.", "The values leave out spin–orbit coupling."], "caution": "Some of these results are doubtful; see the notes after them.", "structure": {"cell": {"a": 5.193, "c": 5.329}, "sites": [["Ba", "1a", 0, 0, 0], ["Sr", "2e", 0, 0.5, 0.5], ["Sn", "1c", 0.5, 0.5, 0], ["O", "1b", 0, 0, 0.5]], "relaxed_in": "r²SCAN+rVV10", "starting_structure": "a calculated one from the Alexandria database", "slab": {"atoms": 15, "thickness_A": 15.6, "surface_cell": {"a": 5.19, "b": 5.33, "gamma": 90.0}}}, "values": {"mean_surface_energy_J_per_m2": 0.87, "work_function_eV": [2.78, 3.28], "mean_tensile_surface_stress_averaged_over_directions_N_per_m": 1.0, "outer_atoms_move_out_from_slab_middle_A": [{"Ba": 0.28, "Sr": -0.17, "O": -0.19}, {"Sr": 0.1, "Sn": -0.27}]}, "ground_state": {"method": "r²SCAN+rVV10", "program": "dft", "energy_above_hull_meV_per_atom": 28, "magnetic_order": "none"}, "notes_on_the_results": {"notes": ["Those differ slightly, which adds to the error of any difference between the runs, and can by itself fail a check.", "Another cut of this face gives 0.82 J/m².", "The remaining notes are on the crystal's structure and ground state.", "The ground state's bands, in r²SCAN+rVV10, touch or overlap only slightly, and that functional can close a real gap."]}, "run_times": {"this_property": ["The learned potential PET-OMat, first guess at the structure, which DFT may not use (5 atoms): 10 s on 4 vCPUs (AMD EPYC).", "The learned potential PET-OMat, screening and relaxations of candidate slabs, 3 runs (at most 112 atoms): from 25 s (1 face) to 2.8 min (12 faces) on 16 vCPUs (AMD EPYC), summing to 4.2 min.", "r²SCAN+rVV10 relaxation in a fixed cell, 5 runs (cell with vacuum): from 15 s (15 atoms, 49 k-points, 4 steps) to 68 s (30 atoms, 28 k-points, 5 steps) on 16 vCPUs, summing to 3.4 min.", "r²SCAN+rVV10 single point, 5 runs: from 15 s (15 atoms, 121 k-points, cell with vacuum) to 36 s (20 atoms, 88 k-points, cell with vacuum) on 16 vCPUs, summing to 2.0 min.", "r²SCAN+rVV10 single point, 3 runs (5 atoms): from 46 s (1,573 k-points) to 97 s (1,584 k-points) on 4 vCPUs (Intel Xeon), summing to 3.5 min.", "r²SCAN+rVV10 single point, 2 runs (30 atoms, 66 k-points, cell with vacuum): 2.0 min each on 16 vCPUs (AMD EPYC).", "Together these used 3.9 vCPU-hours.", "These runs were for 5 cuts of its faces together."]}}